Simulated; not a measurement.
{"formula": "Ba2LaIn2Bi4", "space_group": "C2/m", "property": "relaxed structure and formation energy", "method": {"name": "r²SCAN+rVV10", "program": "dft"}, "notes": ["The values with spin–orbit coupling rest on a further run, with no atom moved. All the others leave it out.", "The hull is built from a list of measured and predicted phases of these elements, in the same method. Most of those were relaxed by a learned potential and then loosely by DFT, which in a few left the potential's cell as it was.", "Without spin–orbit coupling, which lowers free atoms of Tl, Pb, Bi and Po, the cohesive energy is too high.", "The states at the Fermi level are averaged over about 0.1 eV.", "A label such as Bi1 counts that element's sites, in the structure's order.", "Our list of phases has no other structure of this formula, so none was compared."], "values": {"formation_energy_eV_per_atom": -0.806, "energy_above_hull_meV_per_atom": 43, "cohesive_energy_eV_per_atom": 3.49, "band_gap_eV": 0.0, "states_at_fermi_level_per_eV_per_atom": 0.38, "unenhanced_sommerfeld_coefficient_mJ_per_K2_per_mol_of_atoms": 0.89, "density_g_per_cm3": 7.48, "volume_Å3_per_atom": 36.47, "magnetic_order": "none", "formation_energy_with_spin_orbit_eV_per_atom": -0.797, "band_gap_with_spin_orbit_eV": 0.0, "states_at_fermi_level_with_spin_orbit_per_eV_per_atom": 0.41, "dimensions_of_bonding": 3, "is_polar": false, "nearest_neighbours_Å": {"In–Bi": 2.94, "La–Bi": 3.33, "Ba–Bi": 3.68}, "neighbours": {"Ba": "7 Bi at 3.68 to 3.74 Å, 3 In at 4.06 Å and 1 Ba at 4.13 Å", "La": "6 Bi (4 at 3.33 and 2 at 3.41 Å) and 4 In at 3.82 Å", "In": "4 Bi (1 at 2.94, 2 at 3.01 and 1 at 3.15 Å), 2 In at 3.62 Å, 2 La at 3.82 Å and 3 Ba at 4.06 Å", "Bi1": "3 In (2 at 3.01 and 1 at 3.15 Å), 1 La at 3.41 Å and 3 Ba (2 at 3.68 and 1 at 3.74 Å)", "Bi2": "1 In at 2.94 Å, 2 La at 3.33 Å and 4 Ba (2 at 3.71 and 2 at 3.72 Å)"}, "shortest_distances_of_other_pairs_Å": {"Bi–Bi": 3.82}, "lowest_mixture_of_other_formulas": [{"formula": "BaIn2Bi2", "space_group": "P2_1/m", "share_of_atoms": 0.417, "formation_energy_eV_per_atom": -0.538, "structure_is_by_analogy": true}, {"formula": "Ba5In2Bi6", "space_group": "Pbam", "share_of_atoms": 0.361, "formation_energy_eV_per_atom": -0.927, "structure_is_by_analogy": true}, {"formula": "LaBi", "space_group": "Fm-3m", "share_of_atoms": 0.222, "formation_energy_eV_per_atom": -1.305, "structure_is_from": "the Materials Project"}], "energy_above_that_mixture_meV_per_atom": 43}, "structure": {"cell": {"a": 17.197, "b": 4.845, "c": 8.374, "beta": 109.82}, "sites": [["Ba", "4i", 0.1277, 0, 0.5801], ["La", "2a", 0, 0, 0], ["In", "4i", 0.3297, 0, 0.0093], ["Bi", "4i", 0.2074, 0, 0.2165], ["Bi", "4i", 0.5047, 0, 0.7313]], "relaxed_in": "r²SCAN+rVV10", "before_relaxation": {"source": "a calculated one from the Alexandria database", "space_group": "C2/m", "cell": {"a": 17.184, "b": 5.112, "c": 7.972, "beta": 109.8}, "sites": [["Ba", "4i", 0.1324, 0, 0.6124], ["La", "2a", 0, 0, 0], ["In", "4i", 0.3411, 0, 0.0116], ["Bi", "4i", 0.2052, 0, 0.2142], ["Bi", "4i", 0.4802, 0, 0.7147]]}}, "notes_on_the_results": {"notes": ["DFT reaches this structure both by itself and after a learned potential has taken the relaxation's first steps. No distortion of lower symmetry was looked for, except any that an order of spins or orbitals brings, so the crystal may be unstable against one.", "The formation energy is relative to bcc Ba, double hcp La, fcc In and rhombohedral Bi.", "No moments survive from a start with parallel spins."], "on_the_method": {"known_error": "On compounds with a large volume per atom in our tests, it missed measured formation enthalpies by 0.06 eV per atom and volumes by 1.7% on average. Its competing phases and elements may have used any of our builds. Put on one zero, their energies agreed within 0.13 meV per atom in nine of ten, but about one magnetic run in fifty ended in another state."}}, "run_times": {"relaxation_and_ground_state": ["The learned potential PET-MAD, first guess at the structure, which DFT may not use (9 atoms): 15 s on 4 vCPUs (AMD EPYC).", "r²SCAN+rVV10 single point, 3 runs (9 atoms): from 15 s (120 k-points, light settings) to 19 s (36 k-points, spin-polarised) on 4 vCPUs (AMD EPYC), summing to 53 s.", "r²SCAN+rVV10 single point (9 atoms, 120 k-points, spin-polarised, light settings): 10 s on 16 vCPUs (AMD EPYC).", "r²SCAN+rVV10 relaxation, 4 runs (9 atoms): from 10 s (60 k-points, 5 steps) to 34 s (288 k-points, 6 steps) on 16 vCPUs (AMD EPYC), summing to 88 s.", "r²SCAN+rVV10 single point with band energies (9 atoms, 128 k-points, bands at 204 k-points): 15 s on 16 vCPUs (AMD EPYC).", "r²SCAN+rVV10 single point with density of states (9 atoms, 72 k-points, 576-point k-mesh for the density of states): 15 s on 16 vCPUs (AMD EPYC).", "r²SCAN+rVV10+SOC single point with density of states (9 atoms, 72 k-points, 576-point k-mesh for the density of states): 55 s on 16 vCPUs (AMD EPYC).", "Together these used 53 vCPU-minutes."]}}